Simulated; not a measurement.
{"formula": "Ba3Sc2O5Br2", "space_group": "I4/mmm", "property": "band gap under pressure", "method": {"name": "r²SCAN+rVV10, from cells of slightly less and more volume with the shape and atoms relaxed, at 0 K", "program": "dft", "known_error": "In our tests of r²SCAN on nine mostly stiff crystals without moments, the gap's dE/d ln V was on average 1.0 eV from the measured one and its dE/dP 7 meV per GPa, though a soft crystal's error per GPa can be many times that."}, "notes": ["The remaining notes are on the crystal's structure and ground state.", "The gap in r²SCAN+rVV10 is typically 20 to 30% too narrow, by our tests."], "caution": "Some of these results are doubtful; see the notes after them.", "structure": {"cell": {"a": 4.222, "c": 25.438}, "sites": [["Ba", "2a", 0, 0, 0], ["Ba", "4e", 0, 0, 0.1527], ["Sc", "4e", 0, 0, 0.4228], ["O", "2b", 0, 0, 0.5], ["O", "8g", 0, 0.5, 0.0869], ["Br", "4e", 0, 0, 0.2963]], "relaxed_in": "r²SCAN+rVV10", "starting_structure": "a calculated one, made by putting other elements into a structure from the Materials Project or the Crystallography Open Database and relaxing it with the learned potential PET-OMat"}, "values": {"gap_slope_with_pressure_meV_per_GPa": null, "gap_slope_with_log_volume_eV": null, "least_direct_gap_slope_with_log_volume_eV": null, "hydrostatic_bulk_modulus_GPa": 59.5}, "ground_state": {"method": "r²SCAN+rVV10", "program": "dft", "energy_above_hull_meV_per_atom": 0, "band_gap_eV": 4.29, "magnetic_order": "none"}, "notes_on_the_results": {"notes": ["With 2% less and more volume (steps of 0.02 in ln V), and the shape and atoms relaxed, the pressure changes by +1.35 and −1.03 GPa, which is a bulk modulus of 59.5 GPa. Each 1% of volume changes a by 0.15% and c by 0.71%.", "The r²SCAN+rVV10 gap changes by −32 meV when squeezed and by +3 meV when stretched. Those make no single slope. The squeezed side alone gives a dE/d ln V of 1.58 eV and the stretched side 0.17, and neither counts as a result.", "The least direct gap changes by −40 meV when squeezed and by −16 meV when stretched. Those make no single slope. The squeezed side alone gives a dE/d ln V of 2.02 eV and the stretched side −0.80, and neither counts as a result.", "The remaining notes are on the crystal's structure and ground state.", "The crystal's strongest bonds, judged by their lengths, formed layers before its relaxation, and now form a three-dimensional network."]}, "run_times": {"this_property": ["r²SCAN+rVV10 relaxation in a fixed cell, 7 runs (12 atoms, 243 k-points): from 9 s to 20 s (both of those: 4 steps) on 16 vCPUs (Intel Xeon), summing to 1.8 min.", "r²SCAN+rVV10 single point with band energies, 3 runs (12 atoms, 49 k-points): from 16 s to 17 s (both of those: bands at 27 k-points) on 4 vCPUs (Intel Xeon), summing to 50 s.", "Together these used 32 vCPU-minutes."]}}